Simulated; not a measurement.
{"formula": "LuTa7O19", "space_group": "P-6c2", "property": "electronic permittivity and Born charges", "method": {"name": "HSE06 perturbation theory, with the ions held, on the structure from r²SCAN", "program": "dft", "known_error": "In our tests of HSE06 on 19 crystals without moments, the electronic permittivity was typically 2% from the measured one, and at worst 35% too low."}, "notes": ["The indices and the reflectance, at normal incidence, hold well below the gap and above the vibrations, and the polarisability is by Clausius and Mossotti's relation. A single permittivity is a mean over directions, and the single index and the reflectance follow from the mean electronic permittivity. The principal indices are listed lowest first, and the birefringence is their spread.", "Tensors have x along a and y in the plane of a and b, and a Born tensor is that of the atom at its site's listed position, with a row for each direction of the field. An element's sites are numbered in the structure's order.", "The structure's stability wasn't tested in HSE06.", "The values leave out spin–orbit coupling.", "The remaining notes are on the crystal's structure and ground state.", "In a wide-gap oxide of Ti, V, Nb, Ta, Mo or W, the gap in r²SCAN is typically 0 to 15% below the measured edge of absorption, by our tests.", "With spin–orbit coupling a gap in r²SCAN is usually too narrow, so it needn't be nearer the real one than the gap without."], "caution": "The crystal's structure or ground state is in some doubt; see the notes after the results.", "structure": {"cell": {"a": 6.202, "c": 19.881}, "sites": [["Lu", "2a", 0, 0, 0], ["Ta", "2c", "1/3", "2/3", 0], ["Ta", "12l", 0.0268, 0.333, 0.1556], ["O", "4g", 0, 0, 0.1314], ["O", "4h", "1/3", "2/3", 0.1654], ["O", "6k", 0.0457, 0.2909, 0.25], ["O", "12l", 0.0963, 0.3742, 0.0554], ["O", "12l", 0.4206, 0.0869, 0.6531]], "relaxed_in": "r²SCAN", "starting_structure": "a calculated one from the Materials Project"}, "values": {"electronic_permittivity": 4.68, "refractive_index": 2.16, "principal_refractive_indices": [2.146, 2.146, 2.195], "birefringence": 0.049, "reflectance_below_the_gap": 0.135, "electronic_polarisability_Å3_per_formula_unit": 43.5, "electronic_permittivity_tensor": [[4.61, 0, 0], [0, 4.61, 0], [0, 0, 4.82]], "born_charges_e": [{"site": "Lu", "mean": 4.07, "tensor": [[3.83, 0, 0], [0, 3.83, 0], [0, 0, 4.55]]}, {"site": "Ta1", "mean": 7.05, "tensor": [[6.14, 0, 0], [0, 6.14, 0], [0, 0, 8.87]]}, {"site": "Ta2", "mean": 7.12, "tensor": [[6.66, 0.19, -0.51], [0.21, 7.4, -0.31], [0.1, -0.4, 7.3]]}, {"site": "O1", "mean": -2.8, "tensor": [[-3.29, 0.13, 0], [-0.13, -3.29, 0], [0, 0, -1.83]]}, {"site": "O2", "mean": -2.77, "tensor": [[-3.51, -0.28, 0], [0.28, -3.51, 0], [0, 0, -1.29]]}, {"site": "O3", "mean": -2.8, "tensor": [[-1.12, -0.06, 0], [0.01, -1.27, 0], [0, 0, -6.02]]}, {"site": "O4", "mean": -2.9, "tensor": [[-1.26, -0.29, 0.81], [-0.26, -3.0, 0.83], [0.86, 1.11, -4.43]]}, {"site": "O5", "mean": -2.81, "tensor": [[-4.32, 1.29, -0.09], [1.42, -3.07, -0.04], [0.05, -0.1, -1.05]]}]}, "ground_state": {"method": "r²SCAN", "program": "dft", "energy_above_hull_meV_per_atom": 5, "magnetic_order": "none"}, "notes_on_the_results": {"notes": ["The remaining notes are on the crystal's structure and ground state.", "The ground state's band edges weren't searched for again with spin–orbit coupling, so its gap with that may be too wide."]}, "run_times": {"this_property": ["HSE06 single point (54 atoms, 9 k-points): 69 s on 16 vCPUs (AMD EPYC).", "HSE06 DFPT permittivity and Born charges with their ground state (54 atoms, 9 k-points, further k-points of its own for the field's response): 2.8 min on 32 vCPUs (AMD EPYC).", "Together these used 1.8 vCPU-hours."]}}